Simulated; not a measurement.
{"formula": "Ca2Si", "space_group": "Pnma", "property": "surface energy and band edges", "of": {"face": "(0 0 1)", "termination": "Ca, with Si at 0.66 Å beneath it as cut"}, "method": {"name": "r²SCAN on a slab, with HSE06 for the band edges that are marked so", "program": "dft", "known_error": "In our tests on ten faces, ionisation energies were on average 0.4 eV off in HSE06 and 0.8 in r²SCAN, and up to 1.1 and 1.7 too low (MgO), and seven faces' affinities 0.3 and 0.4 eV off on average, and up to 0.9 and 1.2; the surface energy is untested."}, "notes": ["The band edges are the crystal's own, and leave out the face's states in the gap.", "The cut breaks 16.4 Ca–Si (2.99 to 3.56 Å) bonds per nm², besides 16.4 Ca–Ca (3.54 to 3.72 Å) contacts, for the two new faces together.", "The slab is bare and stoichiometric. A learned potential (PET-OMat) chose its cut and starting positions, from which r²SCAN relaxed it, with its middle held. A reconstruction may have been missed."], "values": {"surface_energy_J_per_m2": 0.74, "ionisation_energy_eV": 2.61, "electron_affinity_eV": 2.07, "ionisation_energy_hse06_eV": 2.66, "electron_affinity_hse06_eV": 1.95, "gap_at_face_eV": 0.41, "empty_surface_states_below_conduction_bottom_eV": 0.12, "tensile_surface_stress_averaged_over_directions_N_per_m": -0.2, "outer_atoms_move_out_from_slab_middle_A": {"Ca": -0.18}}, "structure": {"cell": {"a": 7.619, "b": 4.815, "c": 9.007}, "sites": [["Ca", "4c", 0.0194, 0.25, 0.1776], ["Ca", "4c", 0.1537, 0.25, 0.5751], ["Si", "4c", 0.2534, 0.25, 0.8958]], "relaxed_in": "r²SCAN", "starting_structure": "a calculated one from the Materials Project", "slab": {"atoms": 36, "thickness_A": 27.0, "surface_cell": {"a": 4.81, "b": 7.62, "gamma": 90.0}}}, "ground_state": {"method": "r²SCAN", "program": "dft", "energy_above_hull_meV_per_atom": 0, "magnetic_order": "none"}, "notes_on_the_results": {"notes": ["The remaining notes are on the crystal's structure and ground state.", "At its size, the gap in r²SCAN is typically 20 to 40% too narrow, by our tests, and can be under half the real one."]}, "run_times": {"this_property": ["The learned potential PET-OMat, first guess at the structure, which DFT may not use (12 atoms): 11 s on 4 vCPUs (AMD EPYC).", "The learned potential PET-OMat, screening and relaxations of candidate slabs, 3 runs (at most 128 atoms): from 54 s (1 face) to 3.7 min (13 faces) on 16 vCPUs, summing to 5.6 min.", "r²SCAN relaxation in a fixed cell, 8 runs (cell with vacuum): from 13 s (24 atoms, 15 k-points, 4 steps) to 25 s (36 atoms, 10 k-points, 5 steps) on 16 vCPUs (AMD EPYC), summing to 2.4 min.", "r²SCAN single point, 8 runs: from 12 s (12 atoms, 108 k-points) to 37 s (24 atoms, 24 k-points, cell with vacuum) on 4 vCPUs (AMD EPYC), summing to 2.7 min.", "r²SCAN single point, 7 runs (cell with vacuum): from 10 s (24 atoms, 18 k-points) to 29 s (36 atoms, 24 k-points) on 16 vCPUs (AMD EPYC), summing to 2.0 min.", "r²SCAN single point with band energies, 4 runs (36 atoms, cell with vacuum): from 40 s (24 k-points, bands at 18 k-points) to 65 s (24 k-points, bands at 22 k-points) on 16 vCPUs (AMD EPYC), summing to 3.3 min.", "r²SCAN single point with band energies, 2 runs (12 atoms, bands at 1 k-point): 9 s (54 k-points) and 12 s (72 k-points) on 4 vCPUs (AMD EPYC).", "HSE06 single point with band energies (12 atoms, 54 k-points, bands at 2 k-points): 23 s on 16 vCPUs (AMD EPYC).", "HSE06 single point, 4 runs (24 atoms, cell with vacuum): from 37 s (12 k-points) to 60 s (8 k-points) on 16 vCPUs (AMD EPYC), summing to 3.0 min.", "Together these used 4.7 vCPU-hours.", "These runs were for 4 cuts of its faces together."]}}